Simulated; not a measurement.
{"formula": "TaMo4Se10", "space_group": "P1", "property": "one free layer's structure and bands, and the energy to peel it off the crystal", "method": {"name": "r²SCAN+rVV10", "program": "dft", "known_error": "In our tests its exfoliation energies lay within the wide scatter of measurements for three crystals and 35% under the one measurement for a fourth, and of gapless layers only graphene has been compared, whose work function it put 0.3 eV too low."}, "notes": ["The layer's values leave out spin–orbit coupling.", "The shortest contact between the crystal's layers is Se–Se.", "The layer was relaxed with about 14 Å of vacuum between its images, keeping its symmetry, and wasn't tested for distortions or unstable vibrations. Its cell is converged to about 0.3% by its stress, with any steps made between relaxations in fixed cells.", "The space group and the ground state are the bulk crystal's, as are the sizes of the errors in the later notes, though their warnings about the method hold for the layer too."], "structure": {"free_layer": {"layer_group_in_its_standard_setting": "cm2m", "cell": {"a": 5.77, "b": 8.819, "gamma": 109.09}, "columns": ["element", "x", "y", "height_Å"], "atoms": [["Ta", 0.0055, 0.0, 0.0], ["Mo", 0.2044, 0.4049, 0.0], ["Mo", 0.3922, 0.7939, 0.0], ["Mo", 0.5984, 0.2061, 0.0], ["Mo", 0.7995, 0.5951, 0.0], ["Se", 0.1307, 0.5991, -1.669], ["Se", 0.5316, 0.4009, -1.669], ["Se", 0.3412, 0.0, -1.666], ["Se", 0.7289, 0.7961, -1.649], ["Se", 0.9329, 0.2039, -1.649], ["Se", 0.7289, 0.7961, 1.649], ["Se", 0.9329, 0.2039, 1.649], ["Se", 0.3412, 0.0, 1.666], ["Se", 0.1307, 0.5991, 1.669], ["Se", 0.5316, 0.4009, 1.669]], "relaxed_in": "r²SCAN+rVV10"}, "bulk_crystal": {"cell": {"a": 5.797, "b": 6.688, "c": 8.858, "alpha": 100.91, "beta": 109.1, "gamma": 98.3}, "sites": [["Ta", "1a", 0, 0, 0], ["Mo", "1a", 0.1983, -0.0003, 0.4033], ["Mo", "1a", 0.397, 0, 0.7975], ["Mo", "1a", 0.5999, -0.0003, 0.2025], ["Mo", "1a", 0.795, -0.0001, 0.5968], ["Se", "1a", 0.0612, 0.7436, 0.5495], ["Se", "1a", 0.1979, 0.2559, 0.6517], ["Se", "1a", 0.2688, 0.7418, 0.9485], ["Se", "1a", 0.4061, 0.2575, 0.0517], ["Se", "1a", 0.4607, 0.7434, 0.3481], ["Se", "1a", 0.5973, 0.2557, 0.4505], ["Se", "1a", 0.6592, 0.742, 0.7449], ["Se", "1a", 0.7969, 0.2576, 0.8481], ["Se", "1a", 0.8634, 0.7419, 0.152], ["Se", "1a", 1.0006, 0.2575, 0.2552]], "relaxed_in": "r²SCAN+rVV10", "starting_structure": "a guess, made by putting other elements into another crystal's structure, and relaxing or resizing it with learned potentials"}}, "values": {"exfoliation_energy_meV_per_Å2": 25.3, "exfoliation_energy_meV_per_atom": 82, "layer_band_gap_eV": 0.0, "layer_states_at_fermi_level_per_eV_per_atom": 0.41, "layer_work_function_eV": 5.62, "layer_magnetic_order": "none", "layer_thickness_between_outermost_nuclei_Å": 3.34, "layer_strain_when_freed_percent": {"least": -0.5, "greatest": -0.4}, "layer_spacing_in_the_crystal_Å": 6.4, "shortest_contact_between_layers_Å": 3.63}, "ground_state": {"method": "r²SCAN+rVV10", "program": "dft", "energy_above_hull_meV_per_atom": 6, "magnetic_order": "none"}, "notes_on_the_results": {"notes": ["The remaining notes are on the crystal's structure and ground state.", "The ground state's Fermi level lies about 0.6 eV below a gap of about 0.8 eV, with 1 hole between them for every 15 atoms."]}, "run_times": {"this_property": ["r²SCAN+rVV10 single point, 10 runs (15 atoms): from 31 s (100 k-points, cell with vacuum) to 2.9 min (1,100 k-points) on 16 vCPUs (AMD EPYC), summing to 20 min.", "r²SCAN+rVV10 relaxation in a fixed cell, 4 runs (15 atoms, 100 k-points, cell with vacuum): from 48 s (6 steps) to 78 s (7 steps) on 16 vCPUs (AMD EPYC), summing to 4.3 min.", "r²SCAN+rVV10 single point with band energies (15 atoms, 100 k-points, bands at 82 k-points, cell with vacuum): 71 s on 16 vCPUs (AMD EPYC).", "Together these used 6.9 vCPU-hours."]}}